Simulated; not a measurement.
{"formula": "Co6Ge2P", "space_group": "P-62m", "property": "magnetocrystalline anisotropy and orbital moments", "method": {"name": "r²SCAN with spin–orbit coupling, in the projected form, by second variation, summed by tetrahedra, without the spins' canting", "program": "dft", "known_error": "On 20 ferromagnetic metals in our tests, given their measured structures and orders, it had the measured easy direction for 16 and the anisotropy constant within a factor of two for 10, but another order can reverse its sign. r²SCAN has no unique form for spins that can tilt. On 60 random magnets with small cells, in the DFT code but with smearing, older PAW data and coarser k-meshes, the spin–orbit part in its multicollinear form, which we trust less, differed from the projected form's by a median of 21%, and had the other sign for 6."}, "notes": ["The anisotropy field is 2K/M, the magnetic hardness is √(K/μ₀M²), and the bound on the energy product is for a coercivity as large as that field.", "The anisotropy is for 0 K, and includes the dipolar energy. We haven't tested the orbital moments against measurements.", "An element's sites are numbered as they come in the structure.", "The remaining notes are on the crystal's structure and ground state.", "r²SCAN puts the magnetic metals Cr, Fe and Co too low in energy beside many of their compounds, so one that has been made can seem unstable, most of all where that element is among its competing phases.", "r²SCAN can give a metal moments that are too large, or that the real one lacks, and can choose the wrong order."], "caution": "The crystal's structure or ground state is in some doubt; see the notes after the results.", "values": {"anisotropy_constant_MJ_per_m3": 0.11, "anisotropy_energy_meV_per_magnetic_atom": 0.012, "easy_axis": "[210]", "hard_axis": "c", "direction_is_clear_of_the_k_point_error": true, "anisotropy_field_T": 0.44, "magnetic_hardness_parameter": 0.6, "bound_on_the_energy_product_kJ_per_m3": 78, "spin_magnetisation_T": 0.62, "orbital_moments_μB": {"spins along [210]": {"Co1": 0.021, "Co2": 0.048}, "spins along b": {"Co1": 0.021, "Co2": 0.049}}}, "structure": {"cell": {"a": 5.932, "c": 3.383}, "sites": [["Co", "3f", 0.2434, 0, 0], ["Co", "3g", 0.6085, 0, 0.5], ["Ge", "2c", "1/3", "2/3", 0], ["P", "1b", 0, 0, 0.5]], "relaxed_in": "r²SCAN", "starting_structure": "a guess, made by putting other elements into another crystal's structure, and relaxing or resizing it with learned potentials"}, "ground_state": {"method": "r²SCAN", "program": "dft", "energy_above_hull_meV_per_atom": 81, "magnetic_order": "ferromagnetic"}, "notes_on_the_results": {"notes": ["Spin–orbit coupling is added to the collinear state by second variation. In r²SCAN the spin moments within atomic spheres are Co1 0.80 and 0.66; Co2 1.37 and 1.19; Ge −0.04 μB.", "The easiest direction is [210]. Spins along b cost 0.0118 meV per magnetic atom more, and along c, the hardest, 0.0288. The barrier between the first two is K = 0.110 MJ/m³, to within about 0.037 from the k-points and how they are summed. The order has less symmetry than the crystal, and these directions are for one of its domains.", "In meV per magnetic atom, the energy along b less that along [210] is made of +0.0106 from spin–orbit coupling in second variation with smearing, +0.0011 from removing the smearing and +0.0002 from the dipolar fields between the atoms (without a sample's shape). Half the change in each element's spin–orbit energy is Co +0.0106, Ge −0.0008, P +0.0002. That splits what two elements cause together equally between them, and would add up to the first part if second order were exact.", "Orbital moments are means over a site's atoms, projected on orthogonalised (Löwdin) atomic orbitals, in second variation, and positive where parallel to the atom's spin.", "The dipolar part is summed over the spin density of the run without spin–orbit coupling. It leaves out each atom's field on itself, taking an atom to be all the points that lie nearest to it.", "In its projected form, r²SCAN sees the spin density only along the direction that is being tested, so a tilt of the spins away from that direction has no exchange field. Symmetry lets the spins cant when they lie along some of these directions. The projected form leaves out the energy of that canting, which can exceed the whole anisotropy, and reverse its sign.", "The finest k-mesh has 3,072 points. The directions' energies are summed on it by tetrahedra, which have no smearing but converge more slowly with the k-mesh. The density, the spin and orbital moments and the elements' shares have a Gaussian smearing of 0.1 eV. The PAW data and the cutoff, of 561 eV, are the defaults of the DFT code.", "The remaining notes are on the crystal's structure and ground state.", "A distortion to a lower symmetry strains the crystal by up to 0.5% and shifts atoms by up to 0.03 Å, which is averaged out in the structure that is given."]}, "run_times": {"this_property": ["r²SCAN single point (9 atoms, 384 k-points, spin-polarised): 76 s on 4 vCPUs (Intel Xeon).", "NumPy and SciPy, dipolar sum over the spin density: 5 s on 4 vCPUs (Intel Xeon).", "r²SCAN single point with force-theorem magnetic anisotropy, continued from the converged state (9 atoms, 384 k-points, 3,072-point k-mesh for the non-self-consistent bands, spin-polarised): 6.9 min on 4 vCPUs (Intel Xeon).", "Together these used 33 vCPU-minutes."]}}